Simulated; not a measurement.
{"formula": "Re2TeSeS2", "space_group": "P-1", "property": "relaxed structure and formation energy", "method": {"name": "r²SCAN+rVV10", "program": "our DFT code", "known_error": "On layered crystals in our tests, it missed measured formation enthalpies by 0.08 eV per atom and volumes by 1.9% on average. Its competing phases and elements may have used any of our builds. Put on one zero, their energies agreed within 0.13 meV per atom in nine of ten, but about one magnetic run in fifty ended in another state."}, "notes": ["A learned potential took the relaxation's first steps, and DFT finished it. No distortion of lower symmetry was looked for, except any that an order of spins or orbitals brings, so the crystal may be unstable against one.", "The values with spin–orbit coupling rest on a further run, with no atom moved. All the others leave it out. In our tests on six compounds, our DFT code and VASP differed by 0.01 eV per atom on average in the coupling's effect on the formation energy.", "The hull is built from a list of measured and predicted phases of these elements, in the same method. Most of those were relaxed by a learned potential and then loosely by DFT, which in a few left the potential's cell as it was.", "In our tests the cohesive energies of 22 transition metals missed by 0.4 eV per atom on average, and a compound carries its elements' errors in proportion.", "A label such as Re1 counts that element's sites, in the structure's order.", "Our list of phases has no other structure of this formula, so none was compared.", "Without spin–orbit coupling, a narrow gap in r²SCAN+rVV10 of a compound of Sb, Te, Hg or Tl can be too wide as well as too narrow.", "With spin–orbit coupling a gap in r²SCAN+rVV10 is usually too narrow, so it needn't be nearer the real one than the gap without."], "values": {"formation_energy_eV_per_atom": -0.473, "energy_above_hull_meV_per_atom": 39, "cohesive_energy_eV_per_atom": 5.03, "band_gap_eV": 0.93, "gap_is_direct": false, "least_direct_gap_eV": 0.98, "density_g_per_cm3": 8.47, "volume_Å3_per_atom": 21.01, "magnetic_order": "none", "formation_energy_with_spin_orbit_eV_per_atom": -0.44, "band_gap_with_spin_orbit_eV": 0.76, "least_direct_gap_with_spin_orbit_eV": 0.81, "dimensions_of_bonding": 2, "is_polar": false, "nearest_neighbours_Å": {"Re–S": 2.3, "Re–Se": 2.49, "Re–Te": 2.75}, "neighbours": {"Re1": "3 S (2 at 2.35 and 1 at 2.42 Å), 1 Se at 2.49 Å, 3 Re (1 at 2.66, 1 at 2.80 and 1 at 2.83 Å) and 2 Te at 2.75 and 2.76 Å [ReS₃SeTe₂ octahedron, angles 81 to 111°]", "Re2": "3 S (1 at 2.30, 1 at 2.37 and 1 at 2.44 Å), 2 Se at 2.50 and 2.69 Å, 1 Te at 2.76 Å and 3 Re (1 at 2.80, 1 at 2.83 and 1 at 3.01 Å) [ReS₃Se₂Te octahedron, angles 74 to 108°]", "Te": "3 Re (1 at 2.75 and 2 at 2.76 Å) and 1 Se at 3.19 Å", "Se": "3 Re (1 at 2.49, 1 at 2.50 and 1 at 2.69 Å) and 1 Te at 3.19 Å", "S1": "3 Re (2 at 2.35 and 1 at 2.37 Å)", "S2": "3 Re (1 at 2.30, 1 at 2.42 and 1 at 2.44 Å)"}, "lowest_mixture_of_other_formulas": [{"formula": "ReSeS", "space_group": "F-43m", "share_of_atoms": 0.5, "formation_energy_eV_per_atom": -0.575, "structure_is_by_analogy": true}, {"formula": "ReTeS", "space_group": "F-43m", "share_of_atoms": 0.5, "formation_energy_eV_per_atom": -0.448, "structure_is_from": "the Materials Project"}], "energy_above_that_mixture_meV_per_atom": 39}, "structure": {"cell": {"a": 6.596, "b": 6.823, "c": 6.641, "alpha": 90.28, "beta": 103.78, "gamma": 118.67}, "sites": [["Re", "2i", 0.0103, 0.1994, 0.0039], ["Re", "2i", 0.4309, 0.1799, 0.0095], ["Te", "2i", 0.2515, 0.6257, 0.2309], ["Se", "2i", 0.2816, 0.4007, 0.7816], ["S", "2i", 0.2288, 0.0977, 0.2743], ["S", "2i", 0.2443, 0.8624, 0.7665]], "relaxed_in": "r²SCAN+rVV10", "before_relaxation": {"source": "a calculated one from the Open Quantum Materials Database", "space_group": "P-1", "cell": {"a": 6.633, "b": 6.856, "c": 7.005, "alpha": 91.58, "beta": 103.8, "gamma": 118.58}, "sites": [["Re", "2i", 0.0103, 0.1999, 0.0041], ["Re", "2i", 0.4313, 0.1796, 0.0092], ["Te", "2i", 0.2557, 0.6327, 0.2211], ["Se", "2i", 0.2793, 0.3965, 0.7917], ["S", "2i", 0.2336, 0.1054, 0.263], ["S", "2i", 0.2398, 0.8538, 0.7757]]}}, "notes_on_the_results": {"notes": ["Through its 2 Te, 1 Se and 3 S, Re1 shares edges with 6 Re. Through its 1 Te, 2 Se and 3 S, Re2 shares edges with 6 Re.", "The strongest bonds, judged by their lengths, form layers, and the shortest contact between those is S–S at 3.65 Å.", "The formation energy is relative to hcp Re, trigonal Te, trigonal Se and orthorhombic S₈.", "No moments survive from a start with parallel spins.", "The band gap is indirect, from a point near k = (0.08, 0.04, −0.12) to the zone-boundary point k = (0, 0, 0.5). The least direct gap lies at a point near k = (0, 0.06, −0.2). Here k is in the reciprocal axes of the conventional cell."]}, "run_times": {"relaxation_and_ground_state": ["The learned potential PET-MAD, first guess at the structure, which DFT may not use (12 atoms): 9 s on 4 vCPUs (AMD EPYC).", "Our DFT code, r²SCAN+rVV10 single point (12 atoms, 48 k-points, spin-polarised): 12 s on 16 vCPUs (Intel Xeon).", "Our DFT code, r²SCAN+rVV10 single point (12 atoms, 48 k-points): 8 s on 4 vCPUs (AMD EPYC).", "Our DFT code, r²SCAN+rVV10 relaxation, 3 runs (12 atoms): from 15 s (80 k-points, 4 steps) to 17 s (180 k-points, 2 steps) on 16 vCPUs (Intel Xeon), summing to 49 s.", "Our DFT code, r²SCAN+rVV10 single point with band energies, 4 runs (12 atoms, 120 k-points): from 10 s (bands at 15 k-points) to 39 s (bands at 260 k-points) on 16 vCPUs (Intel Xeon), summing to 85 s.", "Our DFT code, r²SCAN+rVV10+SOC single point with band energies, 2 runs (12 atoms, 48 k-points): 19 s (with a search for the band edges over many further k-points) and 21 s (bands at 14 k-points) on 16 vCPUs (Intel Xeon).", "Together these used 51 vCPU-minutes."]}}